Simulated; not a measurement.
{"property": "core-level binding energies and their shifts (XPS)", "surface": "GaN(10-10), with one NH₂ on each top Ga and one H on each top N", "species": "O3 (ozone), after a reaction on the surface. It is split into H2NO (with NH2 from the slab, with no bond to the surface) and O2 (bonded to the surface's Ga). Within the adsorbate 1 O–O bond opened. Within the slab 1 Ga–N bond opened.", "structure_from": "r²SCAN+rVV10 in our DFT code relaxed it, after a search with a learned potential. That search was for the whole adsorbate and met this product on the way, so other products may lie lower, and the barrier to it wasn't calculated. In that functional it lies at -1.66 eV from the clean slab and the free adsorbate.", "series": ["Core levels of the products of the adsorption of oxidants on GaN(10-10), with one NH₂ on each top Ga and one H on each top N, changing the oxidant", "Core levels of the products of the adsorption of O3 on GaN(10-10), changing how the surface is ended"], "slab": "The slab was cut from the bulk crystal, with 4 bilayers and the same ending on its back. That and the lowest 2 bilayers are held. The best arrangements from annealing with the learned potential PET-MAD-S were at most 0.01 eV lower in DFT. Here its cell has 48 Ga, 60 N, 36 H and 3 O in all, on 0.99 nm², which makes 1.01 of the added species per nm².", "definition": "A binding energy is the energy that takes one electron out of that atom's core shell, with the other electrons relaxed and the nuclei held, as in the main line of an X-ray photoelectron spectrum (XPS). It counts from the clean face's vacuum level, with the substrate's own lines held where they are on the clean face, as spectra are aligned in practice. A measured spectrum counts from the sample's Fermi level, and so lies several eV lower, so it's the distances between the lines here, the substrate's included, that compare with one. A shift is this line less the other, so that a positive one is a higher binding energy. Its initial-state part is the change in the depth of the shell's Kohn–Sham level without a hole, and its final-state part is the rest, which is negative where the hole is better screened. Satellites, multiplets and vibrations are left out.", "method": "Plane-wave PAW DFT in VASP 6.6.1, in r²SCAN, HSE06 and PBEsol, all on that one structure, with a cutoff of 450 eV, real-space projectors, Gaussian smearing of 0.05 eV, the Γ point, and the Coulomb kernel cut off across the vacuum. The PAW files are Ga_d, N_GW, H and O. Each energy is the difference of two self-consistent total energies, with and without the hole (ΔSCF). The hole is spherical and has no spin, and the rest of the core is frozen. The runs have no spin. The electron leaves the slab. Our own classical correction turns the thin slab, with a hole in every cell, into a thick solid with one hole. It treats the hole as a charge in a layered dielectric (after Komsa and Pasquarello, Phys. Rev. Lett. 110, 095505, 2013), whose permittivity is the slab's own answer to a field in r²SCAN. With a hole the bands' fillings are held, with few or no empty bands, so VASP's warnings of too few bands and of their order are expected. The energy is minimised until a step gains under 3 meV, or for at most 16 steps (twice, if those still gain over 30), in PBEsol from the ground state's orbitals, and then in each other functional from the last one's. That aims at the state which grows out of the ground state, though where the hole pulls an empty level down, electrons can drift into it. Charges are Bader's, from critic2, and count the hole's own. They're only a rough guide to a shift, since a hole makes its atom's basin swell, and the border between two atoms of one element moves easily. So a species' gain of Bader electrons overstates what the hole draws from the slab, most of all where its atom is bonded to the surface. A bond here is a distance within about 0.4 Å of the sum of two covalent radii.", "scale": "The calculation gives only differences, so each functional is made to match one measured line of each element, which no shift depends on: O 1s at 539.9 eV in H2O gas (as given by Ozaki et al., 2016); Ga 2p3/2 at 1116.4 eV from the Fermi level in gallium (as given by the X-Ray Data Booklet), with HSE06 made to match r²SCAN on GaMe3 gas instead; N 1s at 405.52 eV in NH3 gas (as given by Jana and Herbert, 2023). ", "known_errors": "Our lab check was on OH, water and small molecules on oxides, half of them on TiO₂. r²SCAN missed 14 measured shifts between two lines of one element in one sample by 0.30 eV on average, or 11% of their mean size (HSE06 by 0.31 eV and PBEsol by 0.29 eV), and by 1.1 at most, and had the right sign in 14 of the 14 of 0.2 eV or more. It missed 4 distances between lines of unlike elements by 0.34 eV on average, or 0.16% (HSE06 by 0.26 eV and PBEsol by 0.53 eV), and by 0.5 at most. That met our own marks. It had no case like this one, with such a species on this sort of substrate, so these values' errors may be larger. The scale of Ga is set in a metallic crystal, and carries over to other materials less well. On such scales r²SCAN's binding energies of gases were off from measurements by -0.1 to +0.1 eV for Sn, -1.2 to -0.3 eV for Ti, -1.1 to -0.3 eV for Cr, +0.3 to +0.4 eV for Fe and +0.2 to +0.9 eV for Co (at most 0.3%), and no other element was tested. A distance between such a line and another element's has that error too, and shifts between like compounds should be surer. On the molecules by which we chose the PAW files, r²SCAN's shifts differed on average from those of all-electron PySCF, whose whole core relaxes, by 0.03 eV for O (2%; 8 molecules; 0.05 eV in the final-state part alone), 0.04 eV for Ga (2%; 4 molecules; 0.29 eV in the final-state part alone) and 0.04 eV for N (1%; 8 molecules; 0.02 eV in the final-state part alone). In tests on a few insulators and semiconductors, a line moved by 0.03 eV on average and 0.16 at most with the holes twice as far apart, at the same coverage (21 holes, in PBEsol); by 0.03 eV on average and 0.10 at most with a thicker slab (9 holes, in PBEsol); by 0.01 eV on average and 0.08 at most with a finer k-mesh (15 holes, in PBEsol); by 0.03 eV on average and 0.13 at most with a cutoff of 600 eV and exact projectors (9 holes, in r²SCAN). Between our thin slabs of one compound, the distance of the substrate's own lines from each other varies by up to about 0.4 eV (0.7 in SrTiO₃). No shift of a surface species from a free molecule was checked against measurements, and such a one also has the error of the face's vacuum level. The lines are for this coverage, and include the field of the species in the other cells. In three PBEsol tests outside metals, a quarter of the coverage moved a line by 0.14 to 0.37 eV, or 14 to 27% of the species' change to the vacuum level. A line also depends on its structure: bonds 0.02 Å shorter moved one molecule's Hf 4f by 0.22 eV.", "substrate": {"about": "Its own lines are of a hole on one atom near the clean slab's middle, which is only 6 Å under its outermost atoms, moved by their initial-state shifts to the mean of that element's atoms there.", "binding_energy_eV": {"Ga 2p3/2": {"r²SCAN": 1121.02, "HSE06": 1121.1, "PBEsol": 1120.82}, "N 1s": {"r²SCAN": 401.07, "HSE06": 401.18, "PBEsol": 401.23}}, "electronic_permittivity_in_the_slab's_middle_in_r²SCAN": 5.3, "change_of_the_vacuum_level_from_the_clean_face's_in_r²SCAN_eV": 0.11}, "lines": [{"line": "O 1s", "atom": "O1", "which_is": "O in O2, bonded to O, and to Ga of the surface", "atoms_like_it_with_itself": 1, "bond_lengths_ang": {"O": [1.38], "surface Ga": [1.88]}, "hydrogen_bonds": ["accepted from N, 2.20 Å from the H"], "height_over_the_clean_face's_outermost_heavy_atom_ang": -0.1, "binding_energy_eV": {"r²SCAN": 536.15, "HSE06": 536.1, "PBEsol": 536.28}, "shifts": [{"from": "free O3's O bonded to O", "eV": {"r²SCAN": -5.6, "HSE06": -5.65, "PBEsol": -5.49}, "initial-state_part_in_r²SCAN_eV": -2.75, "final-state_part_in_r²SCAN_eV": -2.85}], "in_r²SCAN": {"bader_charge_without_and_with_the_hole_e": [-0.6, -0.34], "species'_gain_of_bader_electrons_with_the_hole": 0.48, "correction_for_the_hole's_images_already_included_eV": 3.78}}, {"line": "O 1s", "atom": "O2", "which_is": "O, bonded to N of the surface", "atoms_like_it_with_itself": 1, "bond_lengths_ang": {"surface N": [1.29]}, "height_over_the_clean_face's_outermost_heavy_atom_ang": 1.1, "rerun": "So r²SCAN and HSE06 were run again from r²SCAN's own ground state, which stops sooner, with less of that transfer, and those are the values here. Where a transfer is real, the first value may be the better one. PBEsol's correction for the images takes the new dipole too. At first r²SCAN gave 536.40 eV.", "doubt": "Its energy was slow to settle, probably as electrons drifted into a level that the hole pulls down. So every functional's value may include some or all of that transfer, and a measured line may be split, or lie higher. ", "binding_energy_eV": {"r²SCAN": 537.02, "HSE06": 537.23, "PBEsol": 536.78}, "shifts": [{"from": "free O3's O bonded to O", "eV": {"r²SCAN": -4.73, "HSE06": -4.52, "PBEsol": -4.99}, "initial-state_part_in_r²SCAN_eV": -1.8, "final-state_part_in_r²SCAN_eV": -2.93}], "in_r²SCAN": {"bader_charge_without_and_with_the_hole_e": [-0.36, -0.29], "species'_gain_of_bader_electrons_with_the_hole": 0.65, "correction_for_the_hole's_images_already_included_eV": 3.8}}, {"line": "O 1s", "atom": "O3", "which_is": "O in O2, bonded to O", "atoms_like_it_with_itself": 1, "bond_lengths_ang": {"O": [1.38]}, "height_over_the_clean_face's_outermost_heavy_atom_ang": 0.7, "rerun": "So r²SCAN and HSE06 were run again from r²SCAN's own ground state, which stops sooner, with less of that transfer, and those are the values here. Where a transfer is real, the first value may be the better one. PBEsol's correction for the images takes the new dipole too. At first r²SCAN gave 536.06 eV.", "doubt": "Its energy was slow to settle, probably as electrons drifted into a level that the hole pulls down. So every functional's value may include some or all of that transfer, and a measured line may be split, or lie higher. ", "binding_energy_eV": {"r²SCAN": 536.34, "HSE06": 536.35, "PBEsol": 536.41}, "shifts": [{"from": "free O3's O bonded to O", "eV": {"r²SCAN": -5.41, "HSE06": -5.41, "PBEsol": -5.37}, "initial-state_part_in_r²SCAN_eV": -2.19, "final-state_part_in_r²SCAN_eV": -3.22}], "in_r²SCAN": {"bader_charge_without_and_with_the_hole_e": [-0.23, -0.16], "species'_gain_of_bader_electrons_with_the_hole": 0.56, "correction_for_the_hole's_images_already_included_eV": 3.88}}, {"line": "Ga 2p3/2", "atom": "Ga4", "which_is": "surface Ga bonded to 3 N, and to O of the species", "atoms_like_it_with_itself": 1, "bond_lengths_ang": {"N": [1.92, 1.92, 1.93], "species O": [1.88]}, "height_over_the_clean_face's_outermost_heavy_atom_ang": -1.9, "binding_energy_eV": {"r²SCAN": 1121.2, "HSE06": 1121.3, "PBEsol": 1120.99}, "shifts": [{"from": "the substrate's own line", "eV": {"r²SCAN": 0.18, "HSE06": 0.2, "PBEsol": 0.17}, "initial-state_part_in_r²SCAN_eV": -0.01, "final-state_part_in_r²SCAN_eV": 0.19}], "in_r²SCAN": {"bader_charge_without_and_with_the_hole_e": [1.68, 2.0], "correction_for_the_hole's_images_already_included_eV": 3.51}}, {"line": "N 1s", "atom": "N5", "which_is": "surface N bonded to 2 H, and to O of the species", "atoms_like_it_with_itself": 1, "bond_lengths_ang": {"H": [1.02, 1.04], "species O": [1.29]}, "hydrogen_bonds": ["donated to N, 1.94 Å from the H"], "height_over_the_clean_face's_outermost_heavy_atom_ang": 1.8, "doubt": "Its energy was slow to settle, probably as electrons drifted into a level that the hole pulls down. So every functional's value may include some or all of that transfer, and a measured line may be split, or lie higher. ", "binding_energy_eV": {"r²SCAN": 404.81, "HSE06": 404.87, "PBEsol": 404.73}, "shifts": [{"from": "the substrate's own line", "eV": {"r²SCAN": 3.74, "HSE06": 3.69, "PBEsol": 3.5}, "initial-state_part_in_r²SCAN_eV": 2.31, "final-state_part_in_r²SCAN_eV": 1.43}], "in_r²SCAN": {"bader_charge_without_and_with_the_hole_e": [-0.48, -0.71], "correction_for_the_hole's_images_already_included_eV": 3.97}}], "agreement_of_the_functionals": {"shifts_whose_sign_they_agree_on": 5, "shifts_whose_sign_they_disagree_on": 0, "their_mean_span": "0.19 eV, or 5% of the shifts' mean size"}, "clean_face's_top_atoms'_binding_energies_in_r²SCAN_eV": ["N bonded to 2 H and Ga, 0.0 Å deep: 401.96", "Ga bonded to 4 N, 1.7 Å deep: 1121.12", "N bonded to H and 3 Ga, 1.8 Å deep: 401.97", "N bonded to 4 Ga, 2.7 Å deep: 401.12", "Ga bonded to 4 N, 2.7 Å deep: 1121.24"], "structure": {"about": "In Å, with z along the outward normal. The atoms with lines are numbered, and the rest of the species and the slab's nearest atoms follow.", "cell_ang": [[10.845, 0.0, 0.0], [-4.937, 9.095, 0.0], [0.0, 0.0, 27.0]], "atoms": ["O1 0.00 0.00 0.00", "O2 0.05 2.22 1.19", "O3 -0.84 0.76 0.79", "Ga4 -0.30 0.53 -1.78", "N5 -0.70 2.99 1.89", "H -0.89 2.67 2.84", "H -1.45 3.48 1.36", "N -1.40 -0.78 -2.65", "N 1.41 0.74 -2.64", "N -1.22 2.23 -1.79", "H 2.01 0.81 0.37", "H -2.18 -1.14 0.67", "H 1.06 -1.98 -0.82", "H -1.35 2.48 -0.81", "H -0.36 5.29 0.39", "H 2.97 2.04 0.76", "N -2.58 4.48 0.14", "H 1.41 4.09 -0.81", "Ga -1.71 -0.22 -4.47", "Ga 1.10 1.31 -4.47", "N 2.85 1.31 0.06", "Ga -0.48 -2.48 -2.66", "Ga 2.33 -0.96 -2.65", "N 1.25 -2.30 -1.77", "Ga 2.51 2.02 -1.65", "Ga -3.07 -1.02 -1.65", "N -2.66 -1.76 0.02", "Ga -2.95 2.08 -2.65", "Ga -0.14 3.60 -2.64"]}, "run_times": ["the ground state of a slab in VASP, in PBEsol and then r²SCAN and then HSE06, with its answer to a field (147 atoms): 2,024 s on 16 vCPUs (Intel Xeon).", "a core hole of a slab in VASP, in PBEsol and then r²SCAN and then HSE06, 5 runs (147 atoms): 1,196 to 2,360 s each on 16 vCPUs (AMD EPYC, Intel Xeon).", "a core hole of a slab in VASP, in r²SCAN and then HSE06, 2 runs (147 atoms): 1,766 to 2,188 s each on 16 vCPUs (AMD EPYC)."]}